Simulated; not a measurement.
{"film": "amorphous In–Zn oxide (In:Zn = 1:5)", "defect": "an oxygen vacancy", "series": "Oxygen vacancies in amorphous In–Zn oxide (In:Zn = 1:5), from site to site", "method": "Plane-wave PAW DFT in our DFT code, at the one k-point (¼, ¼, ¼) and at the film's own fixed lattice. r²SCAN found the structures, with the middle of a smooth cutoff at 330 eV in the searches and then at 540 eV. HSE06, DD-PBE0 and HISS are single points at those structures, at 510 eV. DD-PBE0 has 1/ε∞ = 0.253 of exact exchange, by the film's calculated ε∞, and HISS is a double range-separated hybrid. An even number of electrons was relaxed without spin, and then tested for a lower magnetic state in r²SCAN, but in the hybrids only at saddles with a narrow gap. \"HSE06, relaxed\" is no single point, but has each structure converged again in HSE06. At each charge DFT relaxed starting structures about the site, and for a full shell that stayed there a learned potential proposed more. The lowest form at the site was taken, which needn't be the lowest in the cell. Where hops were searched, it then settled, step by step, into any lower minimum that it reaches with its electrons kept, either over less than 0.2 eV or, if that minimum is no hop away, by a way no higher than its lowest hop. Values are for the settled form unless they say otherwise. A vacancy lies at that O site of the perfect film which is left over when all O are matched to those by the least movement, so it can move while trapped electrons stay on some of the same metals. An ionised one often settles at another site, and its main level then includes that move. Annealing, which wasn't done, would let an ionised one find lower sites and the glass close up further about it, and so raise its levels. A formation energy has the Fermi level at the conduction edge, counts O from ½O₂ and H from ½H₂ at rest, and has Kumagai and Oba's correction for a charge's images. A level (q/q′) is the Fermi level at which those charges tie. Levels are counted from the same method's conduction edge in the perfect cell, with its atoms at rest, so a negative one is in the gap and a positive one in the band. That edge is at Γ, from a 2×2×2 mesh. Electrons that spread over more than a quarter of the atoms are the band's, and give no value. Atoms' shares and charges, lengths and harmonic wavenumbers are r²SCAN's. A free energy adds the ideal gas and three modes for each atom that comes or goes, and no other change in the film's vibrations or edges. To see whether the glass itself had relaxed, each full shell's form was undone, with any missing O put back in the best of up to 25 holes. A form one hop away wasn't, and may include such a gain. It's the end of one of the lowest few hops, and others may end lower. In, Ga and Zn count as bonded to O within 2.65, 2.35 and 2.5 Å, and to H within 2.45, 2.2 and 2.25. A bond to O is broken or made if it passes that by 0.15 Å on both sides. Coordinates are in Å from the O, the vacant site, the H or the middle of two H.", "film's_making": "The film is modelled by 6 cubic, periodic and stoichiometric cells of 150 atoms, with no surface and no hydrogen of their own. A learned potential cooled each from a melt, at 30 K/ps from 1,900 to 700 K, at no pressure. Most compositions were cooled more slowly, but those like this one then tend to crystallise. 2 more of this film's cells were dropped for beginning to crystallise. r²SCAN relaxed the cells to zero pressure, though a cube keeps a shear stress of about 1 GPa, and aged them: it put a vacancy (neutral, and +2) or a proton at each O, or a hydride beside each metal atom, relaxed, undid that and relaxed again, and kept any form that was over 0.04 eV lower with no O–O or metal–metal bond. A wider search can still find lower ones. A sputtered or ALD film isn't made so, and its structure may differ.", "known_errors": "At 34 sites r²SCAN's search was repeated with twice the effort and another seed. Of their 60 forms, 49 kept their energy within 0.05 eV. Seven came out lower, by up to 0.4 eV (about 30% of r²SCAN's gap), and four higher, by up to 0.75. Forms in five compositions were relaxed again in cells eight times as large, in r²SCAN at the lower cutoff and with no new search. Some bare vacancies then gave their electrons to the band, and fell by 0.4 to 1.5 eV (30% of r²SCAN's gap or more), so the small cell can hold forms that a film wouldn't. They were all three neutral ones whose filled level lay within 0.3 eV of the conduction edge, three of 13 from there to 0.7, and seven of nine at +1 within 0.6, but none of 13 deeper forms. With electrons kept at the defect, 39 levels moved by 0.05 eV (root mean square; 4% of that gap), and 81 formation energies by 0.06, but 20 others, in which more than five atoms move over 0.5 Å, by 0.18 (15%). At the same structures, 16 r²SCAN levels differed in VASP by 0.04 eV, and 40 formation energies by 0.07 (root mean squares; 3 and 5% of the gap). From each method's conduction edge, 29 levels lay on average 0.57 eV higher in r²SCAN than in the RPA with G₀W₀'s edge, and 0.40 higher in HSE06 (19 and 14% of G₀W₀'s gap). DD-PBE0's and HISS's differed from the RPA's by 2 and 5% of it (root mean squares), though their gaps are 17% wider. Where the ionised vacancy barely stays at its site, how far it settles depends on the search. ", "lab_check": "We found no measured thermodynamic level or formation energy of this defect in an amorphous film, so those and their trends with composition are unchecked. In crystalline ZnO, each method makes the vacancy deep, with no stable +1 charge, as is observed. Its filled level's depth there was 32% (1.0 eV) less than its absorption peak's energy in HSE06, which misses our bar of 0.8 eV, and 9 to 11% less in DD-PBE0 and HISS. With no bar set, 53 neutral vacancies' filled levels in amorphous InGaZnO₄ were compared with the mean optical depths of states in two sorts of transistor, which were put down to vacancies only by comparison with DFT. On average HSE06's were 17 and 31% too shallow, DD-PBE0's 36 and 13% too deep, and HISS's within 15%. HSE06's gap of amorphous InGaZnO₄ is 21% under measured ones, and DD-PBE0's and HISS's are 8 to 9% over.", "cell": {"atoms": "In12 Zn60 O78", "side_Å": 12.31, "film's_density_g/cm³": 5.92}, "site": "cell 1, site 141 (In3), an O that was chosen at random, apart from its cell's others", "that_O_in_the_perfect_film": {"its_metals_(and_how_many_O_each_has)": "In at 2.08 Å (5 O), In at 2.09 Å (5 O), In at 2.17 Å (5 O)", "Bader_charge_e": -1.26, "electron's_potential_energy_over_the_mean_at_O_eV": -0.31, "atoms_within_3.5_Å_xyz": "O 0.00 0.00 0.00; In -1.60 -0.94 0.94; In 0.33 1.96 0.64; In 1.90 -0.77 0.71; O 2.75 1.15 0.13; Zn -0.61 0.09 -2.98; O 1.14 1.41 2.50; O -0.66 -1.03 2.88; O -2.84 0.91 0.98; Zn 2.28 1.33 -1.80; O 2.44 -1.98 -0.89; O 1.26 2.87 -1.00; O 1.41 0.07 -2.98; Zn -2.90 1.37 -0.94; O 1.41 -2.62 1.54; O -0.66 -1.91 -2.82; O -3.13 -1.37 -0.59"}, "cell's_gap_eV": {"r²SCAN": 0.92, "HSE06": 2.04, "DD-PBE0": 2.76, "HISS": 2.92, "HSE06, relaxed": 2.07}, "calculated_static_permittivity_in_the_correction": 12.1, "charges": [{"charge": "+2", "starting_structures": "28, of which 10 went to another place or bonding", "film's_change": {"furthest_move": "Zn by 1.56 Å", "move_over_0.5_Å": "7 Zn, 8 O and 2 In", "bonds_broken": "12 Zn–O", "bonds_made": "3 In–O and 7 Zn–O"}, "atoms_within_3.5_Å_xyz": "In -1.75 -0.83 0.89; O -0.09 -0.72 2.05; In 1.80 -1.01 1.06; O -2.05 -0.67 -1.12; O 2.29 0.82 0.16; In 1.18 2.53 0.88; Zn 2.03 1.21 -1.73; Zn -0.84 -0.15 -2.93; O 2.18 -2.08 -0.72; O 1.25 -0.03 -2.93; Zn -2.77 1.31 -1.02; O -2.97 0.91 1.01; O 1.30 1.59 2.74", "formation_energy_eV": {"r²SCAN": 3.09, "HSE06": 3.35, "DD-PBE0": 3.99, "HISS": 4.33, "HSE06, relaxed": 3.38}, "of_which_the_images'_correction_in_r²SCAN_eV": 0.33, "a_lower_form_one_hop_away": {"hop": "the vacancy moves", "barrier_in_r²SCAN_eV": 0.38, "formation_energy_eV": {"r²SCAN": 2.38, "HSE06": 2.7, "DD-PBE0": 3.34, "HISS": 3.71, "HSE06, relaxed": 2.73}}}, {"charge": "+1", "starting_structures": "4, of which 1 gave electrons to the conduction band", "trapped_electrons": {"of_the_highest_filled_level": "In with 4 O has 19% (and gains 0.35 e), In with 4 O has 13% (and gains 0.26 e)", "closest_of_those_metals": "In–In at 3.23 Å, against 3.52 in the perfect film"}, "film's_change": {"furthest_move": "Zn by 1.45 Å", "move_over_0.5_Å": "4 Zn, 5 O and 2 In", "bonds_broken": "9 Zn–O", "bonds_made": "2 In–O and 5 Zn–O"}, "trapped_electrons'_Kohn–Sham_level_eV": {"r²SCAN": -0.22, "HSE06": -0.75, "DD-PBE0": -1.42, "HISS": -1.26, "HSE06, relaxed": -0.78}, "formation_energy_eV": {"r²SCAN": 3.64, "HSE06": 3.79, "DD-PBE0": 4.13, "HISS": 4.57, "HSE06, relaxed": 3.8}, "of_which_the_images'_correction_in_r²SCAN_eV": 0.09}, {"charge": "0", "starting_structures": "36", "trapped_electrons": {"of_the_highest_filled_level": "In with 3 O has 12% (and gains 0.64 e), In with 4 O has 8% (and gains 0.46 e)", "closest_of_those_metals": "In–In at 2.98 Å, against 3.50 in the perfect film"}, "film's_change": {"furthest_move": "In by 0.41 Å"}, "atoms_within_3.5_Å_xyz": "In 0.04 1.68 0.54; In -1.50 -0.85 0.87; In 2.06 -0.68 0.85; O 1.19 1.29 2.36; O 2.88 1.12 0.09; O -0.63 -1.02 2.88; O 1.17 2.75 -0.92; Zn -0.64 0.12 -3.08; O 2.40 -1.87 -0.85; Zn 2.28 1.33 -1.80; O -2.91 0.93 0.98; O 1.37 0.09 -2.97; O 1.46 -2.52 1.58; Zn -2.93 1.40 -0.95; O -3.09 -1.35 -0.61; O -0.67 -1.88 -2.82", "trapped_electrons'_Kohn–Sham_level_eV": {"r²SCAN": -0.85, "HSE06": -1.62, "DD-PBE0": -2.31, "HISS": -2.23, "HSE06, relaxed": -1.6}, "formation_energy_eV": {"r²SCAN": 3.46, "HSE06": 3.24, "DD-PBE0": 3.26, "HISS": 3.63, "HSE06, relaxed": 3.24}, "a_lower_form_one_hop_away": {"hop": "the vacancy moves", "barrier_in_r²SCAN_eV": 1.17, "formation_energy_eV": {"r²SCAN": 3.25, "HSE06": 2.98, "DD-PBE0": 3.01, "HISS": 3.43, "HSE06, relaxed": 2.98}}}], "level_(+2/0)_from_the_conduction_edge_eV": {"r²SCAN": 0.18, "HSE06": -0.06, "DD-PBE0": -0.37, "HISS": -0.35, "HSE06, relaxed": -0.07}, "that_level_with_the_lower_forms_one_hop_away_eV": {"r²SCAN": 0.43, "HSE06": 0.14, "DD-PBE0": -0.17, "HISS": -0.14, "HSE06, relaxed": 0.12}, "stable_charge_at_the_conduction_edge,_before_any_hop": {"r²SCAN": "+2", "HSE06": "0", "DD-PBE0": "0", "HISS": "0", "HSE06, relaxed": "0"}, "those_methods_agree_on_it": false, "levels_with_every_charge_at_the_chosen_site_eV": {"(+2/+1)": {"r²SCAN": 0.55, "HSE06": 0.44, "DD-PBE0": 0.13, "HISS": 0.24, "HSE06, relaxed": 0.42}, "(+1/0)": {"r²SCAN": -0.18, "HSE06": -0.55, "DD-PBE0": -0.87, "HISS": -0.94, "HSE06, relaxed": -0.56}}, "correlation_energy_U_there,_the_second_electron's_level_less_the_first's_eV": {"r²SCAN": -0.73, "HSE06": -0.99, "DD-PBE0": -1.0, "HISS": -1.18, "HSE06, relaxed": -0.98}, "repeats": [{"method": "r²SCAN in VASP 6.6.1, with its usual PAW potentials (In_d, Ga_d, Zn, O and H), at 600 eV and at the same k-point and structures. Where a filled level lies within 0.5 eV of the conduction edge, the lower of a singlet and a triplet is taken. A charged cell's PBEsol start warns of BRMIX, as it begins from neutral atoms. The gases, the alignment, the gap and the edge are VASP's own, the last two from a run at Γ alone.", "cell's_gap_eV": 0.88, "formation_energy_by_charge_eV": {"+2": 3.2, "0": 3.48}, "level_(+2/0)_from_the_conduction_edge_eV": 0.14}, {"method": "Exact exchange with RPA correlation in our DFT code, on r²SCAN's orbitals, with a screening cutoff of 200 eV and at the same k-point and structures. The program warns of so coarse a mesh, but in one InGaZnO₄ cell a 2×2×2 one moved a level and two barriers by under 0.01 eV (about 1% of a barrier). The gap and the edge are G₀W₀'s, on r²SCAN, with a 2×2×2 mesh and a screening cutoff of 100 eV, and the images' correction is r²SCAN's.", "cell's_gap_eV": 2.36, "level_(+2/0)_from_the_conduction_edge_eV": -0.35}], "notes": ["At charge +2, the film doesn't go back once the defect is undone, but in r²SCAN stays 0.12 eV over where it began.", "At charge +1, in r²SCAN, the highest filled level lies over the conduction edge or within 0.6 eV of it, so in a larger cell the band may take its electrons.", "At charge +1, the program warns of unconfirmed_state in HSE06, DD-PBE0, HISS and relaxed HSE06.", "In HSE06 and relaxed HSE06, the other charge is the stable one after that hop."], "note_on_the_runs": "A run of rough relaxations has up to four, with the time of all and the steps of the longest.", "run_times": ["rough r²SCAN relaxations of a search, in our DFT code, 36 runs (149 to 150 atoms): 83 to 1,542 s each on 4 vCPUs (AMD EPYC, Intel Xeon).", "relaxations with a learned potential, and not DFT, 2 runs (149 atoms): 6 s each on one shared H100.", "r²SCAN relaxation and single point, in our DFT code, 4 runs (149 to 150 atoms): 193 to 430 s each on 8 vCPUs (Intel Xeon).", "single points in HSE06, DD-PBE0, HISS, with the search for lower states, in our DFT code, 3 runs (149 atoms): 40 to 137 s each on one H100.", "HSE06 relaxation and single point, in our DFT code, 3 runs (149 atoms): 20 to 66 s each on one H100.", "the molecule O₂ in each method, in our DFT code (2 atoms): 44 s on one H200.", "r²SCAN force constants by finite differences, in our DFT code (150 atoms): 131 s on 8 vCPUs (AMD EPYC).", "single point with r²SCAN, then GW, in our DFT code (150 atoms): 35 s on one H100.", "single point with r²SCAN, then the RPA, in our DFT code, 2 runs (149 atoms): 68 to 86 s each on one H100.", "rough r²SCAN relaxations of a search, in our DFT code (150 atoms): 7 s on one H200.", "r²SCAN relaxation and single point, in our DFT code (150 atoms): 10 s on one H200.", "single points in HSE06, DD-PBE0, HISS, with the search for lower states, in our DFT code (150 atoms): 33 s on one H200.", "HSE06 relaxation and single point, in our DFT code (150 atoms): 16 s on one H200.", "single points in r²SCAN, HSE06, DD-PBE0, HISS, with the search for lower states, in our DFT code (150 atoms): 91 s on one H200.", "single points in HSE06, with the search for lower states, in our DFT code (150 atoms): 30 s on one H200."]}